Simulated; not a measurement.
{"case": "Cd in place of Ga or In at the interface of In₀.₂₅Ga₀.₇₅As on GaAs(001)", "method": "The results below are calculated by density functional theory, and not measured. Each follows the name of its functional. The learned potential PET-MAD relaxed 109 starting structures. From its lowest and displacements of the best, r²SCAN in our DFT code (PAW, 500 eV, Gaussian smearing of 0.1 eV) relaxed 22 to 0.02 eV/Å on a shifted 3×3 k-mesh, and gave the listed sites' values on 7×7. The cell keeps the clean superlattice's size. HSE06, also in our DFT code, ran on the whole cell at r²SCAN's structures. Its value is its difference from r²SCAN on 2×2, added to r²SCAN's. Taking that on 2×2 with another shift instead moves the energies and shifts that are given by up to 0.01 eV. For 1 of HSE06's sites our DFT code warned that a state with a gap or unpaired electrons might lie lower, which wasn't pursued. Band edges are the bulk crystal's in the same functional, placed in the cell by the potential at its atoms. For the lower density, only each region's lowest site, and any undistorted rival of a distorted one, were relaxed again by r²SCAN in a wider cell, with spin where they had it and values on 4×4. The meshes leave a change of under about 0.03 eV between the densities unresolved. A site has spin only where a moment is given. Nothing has spin–orbit coupling.", "check_against_measurements": "Eight partition energies, of B, P and As between Si or Ge and SiGe and of Be and Zn at junctions on GaAs and InP, were compared with values worked out from measured concentrations, after scaling to the measured alloy where that differed. r²SCAN had the preferred side right in all eight and missed them by 0.05 eV (root mean square), and HSE06 by 0.07 eV, against 0.12 eV for guessing no preference. Arsenic was tested only against Ge, and the values on Si are means over two ordered alloys, of which that with 25% Ge gave P no preference. No measurement tested the segregation energies to the interface itself, the shifts, the offsets, any interstitial, any other dopant or host, or any other sort of junction.", "numerical_checks": "In 13 cases at such junctions, r²SCAN single points in VASP came within 0.02 eV of our DFT code's for one segregation energy each and any shift, and a finer k-mesh moved those by up to 0.02 eV. A longer search found no lower site for that energy. In eight more, with Li, Na, Cu, Br, Tl, Pb, Sc and Cd, r²SCAN in VASP came within 0.03 eV.", "limits": "This is one ordered interface at 0 K, with one dopant atom in each cell. It has no steps, dislocations, vacancies, clusters or second phases, which can dominate a real sample, and nothing tests whether so much of the dopant would dissolve.", "interface": "Calculated figures here are r²SCAN's, unless another method is named. The cell is a coherent (001) superlattice of 28 Å of GaAs and 29 Å of In₀.₂₅Ga₀.₇₅As, in the zinc-blende structure, at r²SCAN's lattice constant of GaAs (a = 5.667 Å). The In₀.₂₅Ga₀.₇₅As is compressed by 2.0% in the plane. The In₀.₂₅Ga₀.₇₅As is an ordered stand-in for the random alloy, in which every As has one In and three Ga neighbours. Its cation planes are alternately half In and pure Ga, and the boundary is taken at the plane of Ga before the first with In. The atoms and the period were relaxed in r²SCAN from the ideal lattice's sites. No intermixed or stepped interface was tried, and there are no dislocations.", "definitions": "The segregation energy is that of the cell with Cd on the lowest site found at the interface, less that with it on the lowest found in one side's interior, both in place of Ga or In. It is negative where the dopant prefers the interface, which reaches from about 3.5 Å under the boundary to 3.7 Å over it. The boundary is the height at which GaAs, below, meets In₀.₂₅Ga₀.₇₅As. The energies in sites count from that lowest site at the interface. Every cell is neutral and has one dopant, so in an interior too the dopants form a sheet. Its carriers can pass to the other side, 1 to 2 nm away, so that reference isn't a bulk crystal's at a set Fermi level. The shift is the rise that the dopant gives to the bands of In₀.₂₅Ga₀.₇₅As against those of GaAs, from the electrostatic potential at each side's deep atoms, followed along its slope to the boundary. Only one of the cell's two interfaces is doped. An offset is the edge of In₀.₂₅Ga₀.₇₅As less that of GaAs. Sites that replace different atoms are compared at the chemical potentials that the crystals GaAs and InGa₃As₄ set. It wasn't tried in place of As or as an interstitial, where it may lie lower.", "dopant_density_in_1e14_per_cm2": 1.56, "segregation_energy_eV": {"from the interior of GaAs": {"r2SCAN": -0.23, "HSE06": -0.23}, "from the interior of In₀.₂₅Ga₀.₇₅As": {"r2SCAN": 0.06, "HSE06": 0.06}}, "band_offset_shift_eV": {"r2SCAN": null, "HSE06": null}, "lowest_site_at_the_interface": {"relaxed_in": "r2SCAN", "place": "the second atomic layer of In₀.₂₅Ga₀.₇₅As", "sort": "in place of Ga", "height_over_the_boundary_A": 3.0, "neighbours": "4 As at 2.59 to 2.60 Å", "replaces_atom": 87}, "partition_energy_eV": {"inside In₀.₂₅Ga₀.₇₅As less inside GaAs": {"r2SCAN": -0.29, "HSE06": -0.28}}, "band_offsets_eV": {"r2SCAN": {"clean": {"valence": 0.11, "conduction": -0.23}}, "HSE06": {"clean": {"valence": 0.12, "conduction": -0.24}}}, "at_a_lower_density_in_r2SCAN": {"dopant_density_in_1e14_per_cm2": 0.78, "segregation_energy_eV": {"from the interior of GaAs": -0.16, "from the interior of In₀.₂₅Ga₀.₇₅As": 0.07}, "band_offset_shift_eV": null, "neighbours_at_the_interface": "4 As at 2.58 to 2.60 Å"}, "sites": [{"relaxed_in": "r2SCAN", "place": "the interior of GaAs", "sort": "in place of Ga", "height_over_the_boundary_A": -14.2, "neighbours": "4 As at 2.57 Å", "replaces_atom": 37, "counts_as_the_interface": false, "energy_eV": {"r2SCAN": 0.23, "HSE06": 0.23}}, {"relaxed_in": "r2SCAN", "place": "the seventh atomic layer of GaAs", "sort": "in place of Ga", "height_over_the_boundary_A": -8.5, "neighbours": "4 As at 2.57 Å", "replaces_atom": 55, "counts_as_the_interface": false, "energy_eV": {"r2SCAN": 0.23}}, {"relaxed_in": "r2SCAN", "place": "the third atomic layer of GaAs", "sort": "in place of Ga", "height_over_the_boundary_A": -2.8, "neighbours": "4 As at 2.58 Å", "replaces_atom": 71, "counts_as_the_interface": true, "energy_eV": {"r2SCAN": 0.17}, "band_offset_shift_eV": {"r2SCAN": null}}, {"relaxed_in": "r2SCAN", "place": "the first atomic layer of GaAs", "sort": "in place of Ga", "height_over_the_boundary_A": 0.0, "neighbours": "4 As at 2.57 to 2.58 Å", "replaces_atom": 77, "counts_as_the_interface": true, "energy_eV": {"r2SCAN": 0.17}, "band_offset_shift_eV": {"r2SCAN": null}}, {"relaxed_in": "r2SCAN", "place": "the second atomic layer of In₀.₂₅Ga₀.₇₅As", "sort": "in place of In", "height_over_the_boundary_A": 2.9, "neighbours": "4 As at 2.57 Å", "replaces_atom": 85, "counts_as_the_interface": true, "energy_eV": {"r2SCAN": 0.23}, "band_offset_shift_eV": {"r2SCAN": null}}, {"relaxed_in": "r2SCAN", "place": "the second atomic layer of In₀.₂₅Ga₀.₇₅As", "sort": "in place of Ga", "height_over_the_boundary_A": 3.0, "neighbours": "4 As at 2.59 to 2.60 Å", "replaces_atom": 87, "counts_as_the_interface": true, "energy_eV": {"r2SCAN": 0.0, "HSE06": 0.0}, "band_offset_shift_eV": {"r2SCAN": null, "HSE06": null}}, {"relaxed_in": "r2SCAN", "place": "the interior of In₀.₂₅Ga₀.₇₅As", "sort": "in place of Ga", "height_over_the_boundary_A": 11.8, "neighbours": "4 As at 2.58 Å", "replaces_atom": 109, "counts_as_the_interface": false, "energy_eV": {"r2SCAN": 0.1}}, {"relaxed_in": "r2SCAN", "place": "the interior of In₀.₂₅Ga₀.₇₅As", "sort": "in place of Ga", "height_over_the_boundary_A": 14.7, "neighbours": "4 As at 2.60 Å", "replaces_atom": 119, "counts_as_the_interface": false, "energy_eV": {"r2SCAN": -0.06, "HSE06": -0.06}}], "change_in_an_electrons_potential_energy": {"about": "In r²SCAN, with the dopant on that lowest site: the median over the other atoms in slices of 4 Å, against the deep atoms of GaAs.", "height_over_the_boundary_A": [-26, -22, -18, -14, -10, -6, -2, 1, 6, 10, 14, 18, 22, 26, 29], "eV": [-0.02, -0.02, -0.01, 0.0, 0.02, 0.03, 0.05, 0.11, 0.07, 0.01, 0.0, -0.01, -0.02, -0.02, -0.02]}, "why_null": ["For r²SCAN's shift, HSE06's shift, the lower density's shift and a shift in sites: the doped cell has a partly filled band or bent bands, so that the shift depends on where it's read."], "structures": {"about": "Cartesian positions in Å, both relaxed in r²SCAN. The doped one has the lowest site at the interface, and began from PET-MAD's relaxed structure. Atoms count from 1.", "cell": [[8.0147, 0.0, 0.0], [0.0, 8.0147, 0.0], [0.0, 0.0, 57.7388]], "boundary_z": 27.62, "clean": ["As 4.007 2.028 0.699", "As -0.001 6.035 0.699", "As 4.007 5.987 0.699", "As -0.001 1.980 0.699", "Ga -0.001 0.000 2.137", "Ga 4.007 4.008 2.137", "Ga 4.007 0.000 2.095", "Ga -0.001 4.007 2.095", "As 2.012 0.000 3.533", "As 6.020 4.007 3.533", "As 6.001 0.000 3.533", "As 1.994 4.007 3.533", "Ga 2.003 2.004 4.950", "Ga 6.010 6.011 4.950", "Ga 2.003 6.011 4.950", "Ga 6.011 2.004 4.950", "As 4.007 2.006 6.367", "As 0.000 6.014 6.367", "As 4.007 6.008 6.367", "As 0.000 2.001 6.367", "Ga 0.000 0.000 7.786", "Ga 4.007 4.007 7.786", "Ga 4.007 0.000 7.781", "Ga -0.001 4.007 7.781", "As 2.004 0.000 9.200", "As 6.011 4.007 9.201", "As 6.010 0.000 9.201", "As 2.002 4.007 9.201", "Ga 2.003 2.003 10.618", "Ga 6.010 6.011 10.617", "Ga 2.003 6.011 10.617", "Ga 6.011 2.004 10.618", "As 4.007 2.003 12.034", "As 0.000 6.011 12.034", "As 4.007 6.010 12.034", "As 0.000 2.003 12.034", "Ga 0.000 0.000 13.451", "Ga 4.007 4.007 13.451", "Ga 4.007 -0.001 13.451", "Ga 0.000 4.007 13.451", "As 2.003 -0.001 14.868", "As 6.010 4.007 14.868", "As 6.011 0.000 14.868", "As 2.004 4.007 14.868", "Ga 2.003 2.003 16.285", "Ga 6.011 6.011 16.285", "Ga 2.003 6.010 16.285", "Ga 6.011 2.003 16.285", "As 4.007 2.002 17.702", "As 0.000 6.009 17.702", "As 4.007 6.011 17.702", "As 0.000 2.004 17.702", "Ga 0.000 -0.001 19.116", "Ga 4.007 4.007 19.117", "Ga 4.007 -0.001 19.121", "Ga 0.000 4.006 19.121", "As 2.001 -0.001 20.536", "As 6.008 4.007 20.536", "As 6.013 -0.001 20.536", "As 2.006 4.006 20.536", "Ga 2.003 2.003 21.953", "Ga 6.011 6.010 21.953", "Ga 2.003 6.010 21.952", "Ga 6.010 2.003 21.953", "As 4.007 1.994 23.369", "As -0.001 6.001 23.369", "As 4.007 6.020 23.369", "As -0.001 2.012 23.369", "Ga -0.001 -0.001 24.765", "Ga 4.007 4.007 24.765", "Ga 4.006 0.000 24.808", "Ga -0.001 4.007 24.808", "As 1.979 0.000 26.203", "As 5.986 4.007 26.203", "As 6.034 -0.001 26.203", "As 2.027 4.007 26.203", "Ga 2.003 2.003 27.622", "Ga 6.010 6.011 27.622", "Ga 2.002 6.011 27.622", "Ga 6.010 2.003 27.622", "As 4.006 1.900 29.031", "As -0.001 5.907 29.031", "As 4.006 6.116 29.031", "As -0.001 2.108 29.031", "In -0.002 0.000 30.529", "In 4.005 4.008 30.529", "Ga 4.006 0.001 30.583", "Ga -0.002 4.008 30.583", "As 2.067 0.001 32.084", "As 6.074 4.008 32.084", "As 5.945 0.001 32.084", "As 1.937 4.008 32.084", "Ga 2.002 2.005 33.498", "Ga 6.009 6.012 33.498", "Ga 2.002 6.012 33.497", "Ga 6.009 2.004 33.498", "As 4.006 1.923 34.911", "As -0.002 5.930 34.911", "As 4.005 6.093 34.911", "As -0.002 2.086 34.911", "In -0.001 0.001 36.434", "In 4.006 4.009 36.435", "Ga 4.006 0.001 36.441", "Ga -0.002 4.008 36.442", "As 2.079 0.001 37.966", "As 6.086 4.008 37.966", "As 5.934 0.001 37.965", "As 1.926 4.008 37.966", "Ga 2.003 2.005 39.379", "Ga 6.010 6.012 39.380", "Ga 2.002 6.012 39.379", "Ga 6.010 2.004 39.379", "As 4.006 1.927 40.793", "As -0.001 5.934 40.793", "As 4.006 6.090 40.793", "As -0.001 2.083 40.793", "In 0.000 0.001 42.320", "In 4.008 4.008 42.320", "Ga 4.007 0.001 42.320", "Ga 0.000 4.008 42.320", "As 2.081 0.001 43.848", "As 6.089 4.008 43.848", "As 5.933 0.001 43.847", "As 1.925 4.008 43.847", "Ga 2.003 2.005 45.261", "Ga 6.011 6.012 45.262", "Ga 2.003 6.012 45.261", "Ga 6.010 2.004 45.261", "As 4.007 1.928 46.675", "As 0.000 5.936 46.675", "As 4.007 6.088 46.675", "As 0.000 2.080 46.675", "In 0.000 0.001 48.206", "In 4.008 4.008 48.207", "Ga 4.007 0.001 48.199", "Ga 0.000 4.008 48.199", "As 2.085 0.001 49.730", "As 6.093 4.008 49.730", "As 5.930 0.000 49.729", "As 1.923 4.008 49.730", "Ga 2.004 2.004 51.143", "Ga 6.011 6.012 51.143", "Ga 2.004 6.011 51.143", "Ga 6.011 2.004 51.143", "As 4.007 1.939 52.557", "As 0.000 5.947 52.557", "As 4.007 6.076 52.557", "As 0.000 2.068 52.557", "In 0.000 0.000 54.111", "In 4.007 4.007 54.112", "Ga 4.007 0.000 54.058", "Ga 0.000 4.007 54.058", "As 2.108 0.000 55.610", "As 6.115 4.007 55.610", "As 5.906 0.000 55.609", "As 1.899 4.008 55.610", "Ga 2.003 2.004 57.019", "Ga 6.011 6.011 57.019", "Ga 2.003 6.011 57.019", "Ga 6.010 2.004 57.019"], "doped": ["As 4.002 2.039 0.692", "As -0.005 6.046 0.693", "As 4.002 5.997 0.693", "As -0.005 1.990 0.693", "Ga -0.005 0.011 2.128", "Ga 4.002 4.018 2.128", "Ga 4.002 0.011 2.084", "Ga -0.005 4.018 2.084", "As 2.008 0.011 3.520", "As 6.016 4.018 3.520", "As 5.996 0.011 3.520", "As 1.989 4.018 3.520", "Ga 1.998 2.014 4.933", "Ga 6.006 6.022 4.933", "Ga 1.998 6.022 4.933", "Ga 6.006 2.014 4.933", "As 4.002 2.017 6.346", "As -0.005 6.024 6.346", "As 4.002 6.019 6.346", "As -0.005 2.012 6.346", "Ga -0.005 0.011 7.762", "Ga 4.002 4.018 7.762", "Ga 4.002 0.011 7.757", "Ga -0.005 4.018 7.757", "As 2.000 0.011 9.173", "As 6.007 4.018 9.173", "As 6.004 0.011 9.173", "As 1.997 4.018 9.173", "Ga 1.999 2.014 10.587", "Ga 6.006 6.022 10.587", "Ga 1.999 6.022 10.587", "Ga 6.006 2.014 10.587", "As 4.002 2.014 12.001", "As -0.005 6.022 12.000", "As 4.002 6.022 12.001", "As -0.005 2.014 12.000", "Ga -0.005 0.011 13.414", "Ga 4.002 4.018 13.414", "Ga 4.002 0.011 13.415", "Ga -0.005 4.018 13.412", "As 1.998 0.011 14.829", "As 6.007 4.018 14.826", "As 6.007 0.011 14.829", "As 1.998 4.018 14.826", "Ga 1.997 2.016 16.241", "Ga 6.007 6.021 16.241", "Ga 1.997 6.021 16.241", "Ga 6.007 2.016 16.241", "As 4.002 2.016 17.652", "As -0.005 6.019 17.658", "As 4.002 6.020 17.652", "As -0.005 2.017 17.658", "Ga -0.005 0.011 19.068", "Ga 4.002 4.018 19.068", "Ga 4.002 0.011 19.062", "Ga -0.005 4.018 19.078", "As 2.002 0.011 20.475", "As 6.001 4.018 20.486", "As 6.003 0.011 20.475", "As 2.004 4.018 20.486", "Ga 2.006 2.009 21.896", "Ga 5.999 6.028 21.896", "Ga 2.006 6.028 21.896", "Ga 5.999 2.009 21.896", "As 4.002 2.001 23.318", "As -0.005 6.028 23.291", "As 4.002 6.036 23.319", "As -0.005 2.008 23.291", "Ga -0.005 0.011 24.714", "Ga 4.002 4.018 24.714", "Ga 4.002 0.012 24.772", "Ga -0.005 4.018 24.691", "As 1.968 0.011 26.158", "As 6.018 4.018 26.100", "As 6.037 0.011 26.157", "As 1.987 4.018 26.100", "Ga 1.987 2.044 27.556", "Ga 6.017 5.992 27.555", "Ga 1.987 5.992 27.556", "Ga 6.018 2.043 27.556", "As 4.002 1.977 28.894", "As -0.006 5.922 29.005", "As 4.002 6.062 28.895", "As -0.005 2.115 29.007", "In -0.003 0.011 30.535", "In 4.002 4.019 30.496", "Cd 4.004 0.012 30.596", "Ga -0.006 4.019 30.572", "As 1.976 0.012 32.212", "As 6.066 4.019 32.085", "As 6.031 0.012 32.211", "As 1.938 4.019 32.085", "Ga 1.965 2.032 33.546", "Ga 6.038 6.007 33.547", "Ga 1.965 6.006 33.547", "Ga 6.039 2.031 33.546", "As 4.002 1.940 34.932", "As -0.006 5.899 34.999", "As 4.002 6.098 34.932", "As -0.006 2.140 35.000", "In -0.005 0.012 36.456", "In 4.002 4.019 36.460", "Ga 4.002 0.012 36.457", "Ga -0.006 4.019 36.550", "As 2.076 0.011 37.993", "As 6.060 4.018 38.027", "As 5.928 0.011 37.993", "As 1.943 4.018 38.027", "Ga 2.004 2.006 39.416", "Ga 5.999 6.031 39.416", "Ga 2.005 6.031 39.416", "Ga 5.999 2.006 39.416", "As 4.002 1.928 40.835", "As -0.006 5.947 40.822", "As 4.002 6.109 40.835", "As -0.006 2.090 40.822", "In -0.005 0.011 42.349", "In 4.002 4.018 42.346", "Ga 4.002 0.011 42.363", "Ga -0.005 4.018 42.343", "As 2.073 0.011 43.880", "As 6.084 4.019 43.872", "As 5.932 0.011 43.879", "As 1.920 4.018 43.871", "Ga 1.997 2.017 45.285", "Ga 6.007 6.020 45.285", "Ga 1.997 6.020 45.285", "Ga 6.007 2.017 45.285", "As 4.002 1.939 46.695", "As -0.005 5.944 46.697", "As 4.002 6.097 46.695", "As -0.005 2.093 46.697", "In -0.005 0.011 48.223", "In 4.002 4.018 48.224", "Ga 4.002 0.011 48.215", "Ga -0.005 4.018 48.219", "As 2.080 0.011 49.743", "As 6.087 4.018 49.745", "As 5.924 0.011 49.743", "As 1.918 4.018 49.745", "Ga 1.999 2.014 51.154", "Ga 6.006 6.022 51.154", "Ga 1.999 6.022 51.154", "Ga 6.006 2.014 51.154", "As 4.002 1.950 52.565", "As -0.005 5.958 52.564", "As 4.002 6.086 52.565", "As -0.005 2.078 52.564", "In -0.005 0.011 54.117", "In 4.002 4.018 54.116", "Ga 4.002 0.011 54.061", "Ga -0.005 4.018 54.061", "As 2.104 0.011 55.610", "As 6.111 4.018 55.610", "As 5.901 0.011 55.610", "As 1.893 4.018 55.610", "Ga 1.998 2.015 57.016", "Ga 6.006 6.022 57.016", "Ga 1.998 6.022 57.016", "Ga 6.006 2.015 57.016"]}, "run_times": ["r²SCAN relaxation in our DFT code, 23 runs (160 atoms): 259 to 921 s each on 16 vCPUs (AMD EPYC, Intel Xeon).", "search of the dopant's sites with the learned potential PET-MAD (160 atoms): 245 s on 16 vCPUs (AMD EPYC).", "r²SCAN single point in our DFT code, 10 runs (2 to 160 atoms): 5 to 145 s each on 16 vCPUs (AMD EPYC).", "r²SCAN single point in our DFT code, 17 runs (160 atoms): 279 to 671 s each on 32 vCPUs (AMD EPYC, Intel Xeon).", "HSE06 single point in our DFT code, 8 runs (160 atoms): 216 to 259 s each on 32 vCPUs (AMD EPYC).", "r²SCAN relaxation in our DFT code, 4 runs (320 atoms): 176 to 312 s each on 32 vCPUs (AMD EPYC).", "r²SCAN single point in our DFT code, 4 runs (320 atoms): 419 to 582 s each on 60 vCPUs (Intel Xeon).", "r²SCAN band edges of a bulk crystal in our DFT code, 4 runs (2 to 8 atoms): 2 to 16 s each on 16 vCPUs (AMD EPYC).", "HSE06 band edges of a bulk crystal in our DFT code, 2 runs (2 to 8 atoms): 8 to 35 s each on 16 vCPUs (AMD EPYC)."]}